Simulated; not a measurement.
{"formula": "C15H14N2O", "space_group": "P-1", "property": "electric field gradients and quadrupole couplings", "method": {"name": "r²SCAN+rVV10", "program": "dft", "known_error": "In our tests on 74 crystals, 83 quadrupole couplings of various elements lay typically 10% from the measured ones, and within 25% four times in five, though small ones can be far off."}, "notes": ["The gradients are for atoms at rest. Vzz is the tensor's principal value of largest size. A coupling is the size of eQVzz/h, for the isotope's tabulated quadrupole moment Q (Stone, IAEA, INDC(NDS)-0833, 2021). A site's number counts its element's sites in the structure's order.", "Our tests had no ²H, and no ¹⁴N in a molecule. Where water or a CH₃, NH₃ or NH₄ group turns, a measured coupling is an average, and can be far smaller.", "The remaining notes are on the crystal's structure and ground state.", "In a crystal of molecules, the gap in r²SCAN+rVV10 was typically 35 to 45% narrower than by G₀W₀ in our tests."], "structure": {"cell": {"a": 6.233, "b": 8.533, "c": 11.063, "alpha": 87.14, "beta": 76.85, "gamma": 83}, "sites": [["C", "2i", 0.0228, 0.4398, 0.2162], ["C", "2i", 0.0216, 0.6439, 0.6521], ["C", "2i", 0.0362, 0.2442, 0.0507], ["C", "2i", 0.0522, 0.8171, 0.652], ["C", "2i", 0.0946, 0.1398, 0.6449], ["C", "2i", 0.1148, 0.911, 0.3345], ["C", "2i", 0.1347, 0.0715, 0.331], ["C", "2i", 0.1468, 0.3384, 0.1099], ["C", "2i", 0.1525, 0.1503, 0.9525], ["C", "2i", 0.2608, 0.8693, 0.6331], ["C", "2i", 0.2818, 0.0301, 0.6294], ["C", "2i", 0.3359, 0.4804, 0.6758], ["C", "2i", 0.3762, 0.3363, 0.0702], ["C", "2i", 0.3811, 0.1485, 0.9135], ["C", "2i", 0.4927, 0.2417, 0.9723], ["H", "2i", 0.0652, 0.0793, 0.9055], ["H", "2i", 0.1172, 0.5388, 0.222], ["H", "2i", 0.1165, 0.3688, 0.3911], ["H", "2i", 0.1115, 0.265, 0.6383], ["H", "2i", 0.1416, 0.755, 0.9173], ["H", "2i", 0.2603, 0.8246, 0.3238], ["H", "2i", 0.2312, 0.4242, 0.8598], ["H", "2i", 0.2973, 0.112, 0.3168], ["H", "2i", 0.3074, 0.5721, 0.503], ["H", "2i", 0.3296, 0.758, 0.06], ["H", "2i", 0.4084, 0.7843, 0.6173], ["H", "2i", 0.4447, 0.0704, 0.6116], ["H", "2i", 0.463, 0.4101, 0.1157], ["H", "2i", 0.4716, 0.0754, 0.8372], ["O", "2i", 0.4734, 0.5884, 0.347], ["N", "2i", 0.2035, 0.503, 0.7921], ["N", "2i", 0.2213, 0.5464, 0.5912]], "relaxed_in": "r²SCAN+rVV10", "starting_structure": "a measured one from the Crystallography Open Database"}, "values": {"sites": {"C1": {"Vzz_1e21_V_per_m2": 2.37, "asymmetry": 0.39}, "C2": {"Vzz_1e21_V_per_m2": 2.37, "asymmetry": 0.51}, "C3": {"Vzz_1e21_V_per_m2": 2.95, "asymmetry": 0.09}, "C4": {"Vzz_1e21_V_per_m2": 2.56, "asymmetry": 0.47}, "C5": {"Vzz_1e21_V_per_m2": 2.94, "asymmetry": 0.14}, "C6": {"Vzz_1e21_V_per_m2": 3.22, "asymmetry": 0.02}, "C7": {"Vzz_1e21_V_per_m2": 2.7, "asymmetry": 0.26}, "C8": {"Vzz_1e21_V_per_m2": 2.6, "asymmetry": 0.48}, "C9": {"Vzz_1e21_V_per_m2": 3.14, "asymmetry": 0.06}, "C10": {"Vzz_1e21_V_per_m2": 2.64, "asymmetry": 0.2}, "C11": {"Vzz_1e21_V_per_m2": 2.95, "asymmetry": 0.13}, "C12": {"Vzz_1e21_V_per_m2": 2.89, "asymmetry": 0.3}, "C13": {"Vzz_1e21_V_per_m2": 2.88, "asymmetry": 0.11}, "C14": {"Vzz_1e21_V_per_m2": 3.1, "asymmetry": 0.08}, "C15": {"Vzz_1e21_V_per_m2": 2.99, "asymmetry": 0.14}, "H1": {"Vzz_1e21_V_per_m2": 2.85, "asymmetry": 0.06, "isotope": "2H", "quadrupole_coupling_size_MHz": 0.197, "highest_NQR_line_MHz": 0.15}, "H2": {"Vzz_1e21_V_per_m2": 2.54, "asymmetry": 0.04, "isotope": "2H", "quadrupole_coupling_size_MHz": 0.176, "highest_NQR_line_MHz": 0.134}, "H3": {"Vzz_1e21_V_per_m2": 2.65, "asymmetry": 0.04, "isotope": "2H", "quadrupole_coupling_size_MHz": 0.183, "highest_NQR_line_MHz": 0.139}, "H4": {"Vzz_1e21_V_per_m2": 2.89, "asymmetry": 0.06, "isotope": "2H", "quadrupole_coupling_size_MHz": 0.2, "highest_NQR_line_MHz": 0.153}, "H5": {"Vzz_1e21_V_per_m2": 2.87, "asymmetry": 0.06, "isotope": "2H", "quadrupole_coupling_size_MHz": 0.198, "highest_NQR_line_MHz": 0.151}, "H6": {"Vzz_1e21_V_per_m2": 2.75, "asymmetry": 0.06, "isotope": "2H", "quadrupole_coupling_size_MHz": 0.19, "highest_NQR_line_MHz": 0.145}, "H7": {"Vzz_1e21_V_per_m2": 3.62, "asymmetry": 0.16, "isotope": "2H", "quadrupole_coupling_size_MHz": 0.25, "highest_NQR_line_MHz": 0.197}, "H8": {"Vzz_1e21_V_per_m2": 2.87, "asymmetry": 0.08, "isotope": "2H", "quadrupole_coupling_size_MHz": 0.198, "highest_NQR_line_MHz": 0.153}, "H9": {"Vzz_1e21_V_per_m2": 2.8, "asymmetry": 0.2, "isotope": "2H", "quadrupole_coupling_size_MHz": 0.194, "highest_NQR_line_MHz": 0.155}, "H10": {"Vzz_1e21_V_per_m2": 2.89, "asymmetry": 0.06, "isotope": "2H", "quadrupole_coupling_size_MHz": 0.2, "highest_NQR_line_MHz": 0.153}, "H11": {"Vzz_1e21_V_per_m2": 2.88, "asymmetry": 0.07, "isotope": "2H", "quadrupole_coupling_size_MHz": 0.199, "highest_NQR_line_MHz": 0.153}, "H12": {"Vzz_1e21_V_per_m2": 2.87, "asymmetry": 0.05, "isotope": "2H", "quadrupole_coupling_size_MHz": 0.198, "highest_NQR_line_MHz": 0.151}, "H13": {"Vzz_1e21_V_per_m2": 2.81, "asymmetry": 0.07, "isotope": "2H", "quadrupole_coupling_size_MHz": 0.194, "highest_NQR_line_MHz": 0.149}, "H14": {"Vzz_1e21_V_per_m2": 2.92, "asymmetry": 0.06, "isotope": "2H", "quadrupole_coupling_size_MHz": 0.202, "highest_NQR_line_MHz": 0.154}, "O": {"Vzz_1e21_V_per_m2": -12.2, "asymmetry": 0.79, "isotope": "17O", "quadrupole_coupling_size_MHz": 7.55, "highest_NQR_line_MHz": 2.07}, "N1": {"Vzz_1e21_V_per_m2": -9.23, "asymmetry": 0.14, "Vzz_axis": "at 77° to the line to its nearest atom, an H", "isotope": "14N", "quadrupole_coupling_size_MHz": 4.56, "highest_NQR_line_MHz": 3.59}, "N2": {"Vzz_1e21_V_per_m2": -8.5, "asymmetry": 0.34, "Vzz_axis": "at 77° to the line to its nearest atom, an H", "isotope": "14N", "quadrupole_coupling_size_MHz": 4.2, "highest_NQR_line_MHz": 3.5}}}, "ground_state": {"method": "r²SCAN+rVV10", "program": "dft", "energy_above_hull_meV_per_atom": 150, "magnetic_order": "none"}, "notes_on_the_results": {"notes": ["By Löwdin's projections, N1's p orbital along the axis of Vzz holds 1.67 electrons, and the two across it 1.22 each on average; N2's p orbital along the axis of Vzz holds 1.66 electrons, and the two across it 1.23 each on average. These counts move charge from anions to cations, so they compare only between sites with like neighbours, and to about 0.03 electron. In our tests such counts followed large changes of a gradient, but not always those of about 10%."]}, "run_times": {"this_property": ["r²SCAN+rVV10 single point with electric field gradients (64 atoms, 72 k-points): 25 s on 16 vCPUs (AMD EPYC).", "r²SCAN+rVV10 single point (64 atoms, 72 k-points): 38 s on 16 vCPUs (AMD EPYC).", "Together these used 17 vCPU-minutes."]}}